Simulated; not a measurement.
{"material": "amorphous Al₀.₅Mg₀.₅O₀.₉₁N₀.₂₃ on monolayer WS₂", "family": "amorphous insulators on monolayer channels", "design": {"channel": "WS2", "host": "Mg", "guest": "Al", "share": 0.5, "nitrogen": 0.2}, "what": "one periodic stack of amorphous Al₀.₅Mg₀.₅O₀.₉₁N₀.₂₃ and monolayer WS₂, with two interfaces", "formula": "Al34Mg34W12H8N16O65S24", "method": "A stack is periodic, with one perfect trigonal prismatic sheet of 12 formula units between the two faces of a film of the insulator. The film was melted and quenched alone by the learned potential PET-MAD, with every mass set to 25 u, and four hydrogens on each face, which extra anions balance (two H₂O in an oxide). Restraints kept it within 21 Å, the anions apart, and each hydrogen on an anion near its face. That potential, with D3's dispersion, laid the sheet on the film and set the stack's height. Then r²SCAN+rVV10 relaxed its atoms for up to about eight steps at Γ, and r²SCAN at one other k-point lined up the sheet and the film's middle by the potentials at their atoms. The insulator's edges are medians over 6 cells of the glass alone, which PET-MAD quenched and r²SCAN relaxed. They are from PBE0 with 1/ε∞ of exact exchange, in one snapshot of PET-MAD's zero-point and 300 K vibrations. The sheet is cut from the 2H crystal, as r²SCAN+rVV10 relaxes that. Its edges are the free sheet's in HSE06, each moved as spin–orbit coupling moves r²SCAN's. The code is our DFT code, but for the crystal, the spin–orbit shifts and the glass's ε∞, which are VASP's.", "check_against_measurements": {"summary": "This method failed its check, against 20 barriers for holes by photoemission on MoS₂ and WS₂ of one or more layers. A change of insulator was 1.31 eV off (root mean square), where 0.5 was allowed and predicting no change gives 1.28. The values were 1.0 eV off, and the worst, one each of TiO₂ and ZnO, 2.5 eV. Three changes of channel on silica were 0.95 eV off, against 0.57. Six conduction edges by internal photoemission were from 0.4 eV too low to 1.4 eV too high. These figures are from before hydrogen was tethered to the anions in the melt. The channel's gap, which the barrier for electrons subtracts, is unchecked, as are the density, the permittivity and the bonds.", "properties": {}}, "caveats": ["The barriers rest on the dipoles of the film's faces, which the potential and the assumed amount of hydrogen set, and the standard errors leave that out. The potential feels no long-range field, and nothing keeps a film unpolarised. So a stack's barriers are for the film's middle, between faces whose own can differ by 2 eV. An insulator that is grown on a sheet may meet it quite differently, and its screening of the sheet's gap isn't included.", "A stack has a gap if r²SCAN gives it over 0.3 eV at its one k-point. The others are averaged in, and the mean is unsound if they are the majority.", "By our own rule, a cell is partly crystallised if its cations' strongest Bragg peak is over half a perfect crystal's. Glassy ones have 0.15 to 0.4 of it, and some lie between.", "The hybrid's gaps of these glasses can miss those of real films by about 2 eV either way. Silica's is 9.9 eV against a measured 8.9 (Afanas'ev and Stesmans, 2000).", "The quick quench leaves defects in some films, such as molecules of water, or silicon with under four anions."], "against_photoemission": "This very pair wasn't compared. In the check's Al₂O₃ on monolayer WS₂, the barrier for holes is 0.32 eV above one group's measured value. Nitrogen moves the valence edge, and this design may miss by another amount.", "this_stack": {"electron_barrier_ev": 2.225, "hole_barrier_ev": 0.707, "r2scan_gap_at_one_k_point_ev": 1.382}, "mean_of_all_stacks": {"electron_barrier_ev": 2.259, "hole_barrier_ev": 0.674, "percent_with_a_gap": 93.75}, "partly_crystallised": false, "strongest_bragg_peak_of_the_cations": 0.261, "closest_pair_across_without_hydrogen": {"atoms": "S–O", "angstrom": 2.99}, "hydrogens_on_no_anion": 0, "oxygens_with_two_or_more_hydrogens": 0, "quench_ps": 14.7, "structure_from_learned_potential": {"lattice_angstrom": [[10.97, 0.0, 0.0], [-5.485, 9.5, 0.0], [0.0, 0.0, 26.28]], "sites_fractional": [["W", 0.1689, 0.6784, 0.0625], ["S", 0.8355, 0.3459, 0.0025], ["S", 0.836, 0.3441, 0.1218], ["W", 0.3367, 0.0119, 0.062], ["S", 0.002, 0.6774, 0.0029], ["S", 0.0032, 0.6792, 0.1222], ["W", 0.1699, 0.1788, 0.0618], ["S", 0.8354, 0.8434, 0.0026], ["S", 0.8377, 0.8473, 0.1217], ["W", 0.3359, 0.5118, 0.0625], ["S", 0.004, 0.1789, 0.0025], ["S", 0.0006, 0.1783, 0.1201], ["W", 0.5024, 0.8446, 0.0622], ["S", 0.1701, 0.5124, 0.0028], ["S", 0.1682, 0.511, 0.1217], ["W", 0.5021, 0.3442, 0.0633], ["S", 0.1697, 0.0117, 0.0025], ["S", 0.1701, 0.0129, 0.1206], ["W", 0.6693, 0.6788, 0.0634], ["S", 0.3373, 0.3456, 0.003], ["S", 0.3346, 0.3446, 0.1219], ["W", 0.8353, 0.011, 0.0615], ["S", 0.5032, 0.6776, 0.0032], ["S", 0.5019, 0.6789, 0.1222], ["W", 0.6692, 0.1784, 0.062], ["S", 0.3357, 0.8444, 0.0027], ["S", 0.3359, 0.8456, 0.1217], ["W", 0.8368, 0.5118, 0.0632], ["S", 0.5029, 0.1797, 0.0029], ["S", 0.5028, 0.1773, 0.122], ["W", 0.0028, 0.8445, 0.062], ["S", 0.6691, 0.5117, 0.0057], ["S", 0.6697, 0.512, 0.1229], ["W", 0.0023, 0.3458, 0.0617], ["S", 0.6687, 0.0114, 0.0024], ["S", 0.6699, 0.0117, 0.1212], ["N", 0.6626, 0.4931, 0.8914], ["O", 0.0315, 0.523, 0.599], ["Mg", 0.1332, 0.1699, 0.6799], ["Al", 0.2626, 0.6392, 0.4936], ["Mg", 0.3724, 0.5356, 0.5979], ["N", 0.7083, 0.3997, 0.3203], ["Al", 0.1793, 0.0599, 0.4831], ["Al", 0.9438, 0.7369, 0.8085], ["Al", 0.5202, 0.4714, 0.8537], ["Al", 0.6771, 0.7325, 0.4217], ["Al", 0.8146, 0.0638, 0.4128], ["O", 0.7308, 0.1436, 0.3712], ["N", 0.8375, 0.902, 0.3962], ["Al", 0.1583, 0.2112, 0.5815], ["O", 0.0077, 0.7423, 0.4151], ["N", 0.2757, 0.5008, 0.5267], ["N", 0.1921, 0.0658, 0.8666], ["N", 0.5139, 0.7249, 0.3894], ["O", 0.8213, 0.9691, 0.7428], ["Mg", 0.2055, 0.6058, 0.2832], ["Mg", 0.9954, 0.0414, 0.8731], ["Al", 0.0205, 0.7274, 0.2789], ["O", 0.8615, 0.1102, 0.8922], ["Mg", 0.4719, 0.2143, 0.5248], ["O", 0.3249, 0.4978, 0.7561], ["O", 0.8663, 0.2495, 0.2821], ["O", 0.6609, 0.9806, 0.4506], ["Mg", 0.5214, 0.3961, 0.4179], ["Mg", 0.0247, 0.2236, 0.2632], ["Al", 0.3424, 0.8967, 0.5281], ["O", 0.4094, 0.7707, 0.2907], ["O", 0.3444, 0.4402, 0.8647], ["Mg", 0.5178, 0.488, 0.7489], ["N", 0.4748, 0.96, 0.5781], ["O", 0.3175, 0.0287, 0.5003], ["O", 0.8368, 0.4404, 0.6926], ["O", 0.0204, 0.0801, 0.3135], ["Mg", 0.3231, 0.0478, 0.3861], ["O", 0.6595, 0.2113, 0.5227], ["O", 0.1889, 0.7248, 0.5311], ["O", 0.623, 0.905, 0.846], ["O", 0.1367, 0.05, 0.7398], ["Al", 0.7991, 0.4981, 0.853], ["O", 0.2621, 0.4844, 0.3346], ["O", 0.7418, 0.3799, 0.4316], ["O", 0.5649, 0.4119, 0.6875], ["O", 0.5419, 0.5142, 0.5865], ["Al", 0.6967, 0.5729, 0.3189], ["N", 0.0553, 0.0471, 0.6149], ["O", 0.7718, 0.9665, 0.6495], ["Mg", 0.7804, 0.5814, 0.6973], ["Mg", 0.5773, 0.2175, 0.8097], ["O", 0.7148, 0.9225, 0.3045], ["Mg", 0.0128, 0.4044, 0.4229], ["Al", 0.34, 0.5563, 0.3936], ["O", 0.97, 0.6452, 0.8607], ["O", 0.2261, 0.2172, 0.5186], ["Mg", 0.113, 0.3599, 0.7568], ["O", 0.1139, 0.796, 0.7801], ["Al", 0.6739, 0.2725, 0.3779], ["O", 0.2423, 0.4642, 0.2422], ["O", 0.671, 0.5799, 0.3885], ["Mg", 0.0621, 0.4109, 0.5485], ["Mg", 0.935, 0.3739, 0.6484], ["Mg", 0.4361, 0.677, 0.7083], ["Mg", 0.1115, 0.8652, 0.7095], ["O", 0.9638, 0.4334, 0.4921], ["O", 0.9084, 0.8764, 0.8167], ["N", 0.1888, 0.8689, 0.6356], ["O", 0.9973, 0.5557, 0.2614], ["Al", 0.4776, 0.3623, 0.6273], ["O", 0.3765, 0.8969, 0.3847], ["Mg", 0.8509, 0.5639, 0.3957], ["O", 0.1187, 0.1611, 0.2193], ["Al", 0.8843, 0.4203, 0.3027], ["Al", 0.7826, 0.3713, 0.4959], ["Al", 0.4948, 0.8671, 0.4219], ["Mg", 0.1224, 0.6396, 0.8216], ["Mg", 0.208, 0.6962, 0.6186], ["Mg", 0.4867, 0.2205, 0.3036], ["Al", 0.986, 0.0321, 0.7736], ["Al", 0.0193, 0.8648, 0.6214], ["O", 0.0294, 0.4491, 0.7959], ["O", 0.9151, 0.7632, 0.5694], ["O", 0.4331, 0.0093, 0.8092], ["O", 0.3375, 0.4097, 0.4235], ["O", 0.0084, 0.2378, 0.5806], ["Mg", 0.2512, 0.2529, 0.8347], ["Al", 0.8922, 0.0556, 0.6004], ["O", 0.69, 0.1881, 0.7465], ["O", 0.3557, 0.2931, 0.2905], ["N", 0.9116, 0.7876, 0.6809], ["Al", 0.3711, 0.9086, 0.3117], ["Mg", 0.6338, 0.2651, 0.6832], ["O", 0.6293, 0.6925, 0.7154], ["O", 0.0017, 0.9284, 0.4894], ["Al", 0.6154, 0.1489, 0.5865], ["Mg", 0.242, 0.9925, 0.8046], ["N", 0.0485, 0.1931, 0.81], ["Al", 0.9963, 0.8953, 0.4216], ["Mg", 0.9715, 0.6231, 0.55], ["O", 0.4957, 0.3918, 0.4933], ["O", 0.5448, 0.595, 0.2966], ["Mg", 0.679, 0.8126, 0.7884], ["Al", 0.4592, 0.8638, 0.8204], ["Al", 0.7135, 0.0909, 0.3053], ["Mg", 0.1486, 0.7054, 0.3854], ["O", 0.2153, 0.5898, 0.4275], ["Al", 0.8707, 0.9047, 0.3254], ["N", 0.866, 0.7356, 0.3065], ["O", 0.4785, 0.335, 0.8065], ["Al", 0.3288, 0.3921, 0.4915], ["O", 0.4404, 0.0722, 0.6902], ["O", 0.5523, 0.6206, 0.8148], ["Mg", 0.123, 0.1916, 0.379], ["Mg", 0.805, 0.1185, 0.7], ["Mg", 0.1863, 0.0797, 0.2722], ["O", 0.3195, 0.6952, 0.8366], ["O", 0.5466, 0.0624, 0.2926], ["Al", 0.5479, 0.7581, 0.3176], ["O", 0.4156, 0.8134, 0.4841], ["Mg", 0.6137, 0.9148, 0.5237], ["O", 0.1793, 0.7605, 0.3137], ["Al", 0.3685, 0.5692, 0.8192], ["O", 0.7708, 0.5024, 0.5289], ["O", 0.7993, 0.9594, 0.5469], ["Al", 0.7831, 0.8433, 0.69], ["O", 0.2924, 0.324, 0.6268], ["O", 0.8037, 0.5693, 0.7845], ["N", 0.4834, 0.2097, 0.6022], ["O", 0.3107, 0.034, 0.3108], ["O", 0.4967, 0.2235, 0.3852], ["O", 0.3402, 0.6458, 0.6456], ["O", 0.4986, 0.8314, 0.7577], ["O", 0.7442, 0.2013, 0.6341], ["O", 0.9819, 0.2152, 0.4164], ["Mg", 0.9233, 0.2688, 0.8409], ["O", 0.9756, 0.4911, 0.3636], ["N", 0.6853, 0.7062, 0.4909], ["Mg", 0.8483, 0.4014, 0.7628], ["N", 0.1671, 0.0606, 0.4146], ["O", 0.7704, 0.3298, 0.8374], ["N", 0.0953, 0.8757, 0.2328], ["Al", 0.3626, 0.4517, 0.288], ["O", 0.0116, 0.2633, 0.6943], ["Mg", 0.5152, 0.0073, 0.7378], ["Al", 0.3716, 0.0162, 0.6293], ["Al", 0.6359, 0.5452, 0.5281], ["Al", 0.8462, 0.8354, 0.5252], ["H", 0.1761, 0.2123, 0.1908], ["H", 0.1702, 0.8797, 0.2088], ["H", 0.0214, 0.8739, 0.209], ["H", 0.2505, 0.4651, 0.2055], ["H", 0.6938, 0.5581, 0.9218], ["H", 0.693, 0.9776, 0.8682], ["H", 0.8281, 0.1096, 0.9262], ["H", 0.244, 0.057, 0.8973]]}, "structure_after_r2scan": {"lattice_angstrom": [[10.97, 0.0, 0.0], [-5.485, 9.5, 0.0], [0.0, 0.0, 26.28]], "sites_fractional": [["W", 0.1772, 0.7288, 0.0609], ["S", 0.8433, 0.3958, 0.0012], ["S", 0.8438, 0.395, 0.1213], ["W", 0.3448, 0.0621, 0.0609], ["S", 0.0097, 0.7281, 0.0013], ["S", 0.0105, 0.7274, 0.1207], ["W", 0.1774, 0.2285, 0.0616], ["S", 0.8433, 0.8945, 0.0022], ["S", 0.8458, 0.897, 0.1219], ["W", 0.3441, 0.5621, 0.0617], ["S", 0.0117, 0.2294, 0.0019], ["S", 0.0102, 0.2304, 0.1208], ["W", 0.5103, 0.8948, 0.0617], ["S", 0.1781, 0.5621, 0.0015], ["S", 0.1765, 0.5622, 0.1209], ["W", 0.5104, 0.3949, 0.0623], ["S", 0.1769, 0.0619, 0.0016], ["S", 0.1788, 0.061, 0.1203], ["W", 0.6773, 0.7295, 0.0629], ["S", 0.3448, 0.3953, 0.0021], ["S", 0.3432, 0.3949, 0.1217], ["W", 0.8445, 0.0625, 0.0617], ["S", 0.5114, 0.7283, 0.0022], ["S", 0.5095, 0.7288, 0.122], ["W", 0.6774, 0.2292, 0.0614], ["S", 0.3446, 0.8951, 0.0012], ["S", 0.3434, 0.8952, 0.121], ["W", 0.8438, 0.5616, 0.0617], ["S", 0.5113, 0.2305, 0.0015], ["S", 0.5105, 0.2275, 0.1214], ["W", 0.0107, 0.8947, 0.0614], ["S", 0.6764, 0.5635, 0.004], ["S", 0.6777, 0.5618, 0.1223], ["W", 0.0101, 0.3959, 0.0611], ["S", 0.6769, 0.0618, 0.0021], ["S", 0.6774, 0.0623, 0.1212], ["N", 0.6622, 0.4788, 0.8945], ["O", 0.0283, 0.5093, 0.5992], ["Mg", 0.1297, 0.1559, 0.6798], ["Al", 0.2634, 0.6295, 0.4935], ["Mg", 0.3711, 0.5239, 0.5977], ["N", 0.7079, 0.392, 0.3196], ["Al", 0.1758, 0.0484, 0.4837], ["Al", 0.9418, 0.7219, 0.8084], ["Al", 0.5187, 0.4551, 0.8555], ["Al", 0.6763, 0.7219, 0.4211], ["Al", 0.8123, 0.0541, 0.412], ["O", 0.7298, 0.1367, 0.3702], ["N", 0.8361, 0.8923, 0.3956], ["Al", 0.1542, 0.1988, 0.5816], ["O", 0.0059, 0.7322, 0.4152], ["N", 0.2745, 0.4898, 0.5264], ["N", 0.1913, 0.0524, 0.8678], ["N", 0.5128, 0.7157, 0.3891], ["O", 0.8182, 0.9555, 0.7434], ["Mg", 0.203, 0.5973, 0.2836], ["Mg", 0.9949, 0.0276, 0.8718], ["Al", 0.0202, 0.7212, 0.279], ["O", 0.8634, 0.0969, 0.893], ["Mg", 0.4681, 0.2006, 0.5261], ["O", 0.3236, 0.4833, 0.7582], ["O", 0.8648, 0.2423, 0.2813], ["O", 0.6591, 0.9725, 0.4496], ["Mg", 0.5248, 0.3876, 0.4188], ["Mg", 0.0272, 0.2213, 0.2653], ["Al", 0.3371, 0.8836, 0.5291], ["O", 0.4071, 0.7608, 0.2899], ["O", 0.3427, 0.4236, 0.8666], ["Mg", 0.5197, 0.475, 0.7507], ["N", 0.4725, 0.95, 0.5782], ["O", 0.3129, 0.0163, 0.5016], ["O", 0.8325, 0.4254, 0.6929], ["O", 0.0202, 0.0729, 0.3136], ["Mg", 0.322, 0.0393, 0.3855], ["O", 0.6577, 0.1969, 0.5228], ["O", 0.1857, 0.7105, 0.5309], ["O", 0.6194, 0.887, 0.8483], ["O", 0.1356, 0.0367, 0.7401], ["Al", 0.7975, 0.4836, 0.8539], ["O", 0.262, 0.4733, 0.3347], ["O", 0.7353, 0.3704, 0.4316], ["O", 0.5617, 0.3989, 0.6884], ["O", 0.5411, 0.5022, 0.5872], ["Al", 0.696, 0.5642, 0.3178], ["N", 0.0517, 0.0342, 0.6145], ["O", 0.7694, 0.9523, 0.6498], ["Mg", 0.7778, 0.5675, 0.6955], ["Mg", 0.5761, 0.2015, 0.8112], ["O", 0.7129, 0.9141, 0.3044], ["Mg", 0.0133, 0.395, 0.4221], ["Al", 0.34, 0.546, 0.3938], ["O", 0.968, 0.6317, 0.8614], ["O", 0.2228, 0.2063, 0.5188], ["Mg", 0.1116, 0.346, 0.7571], ["O", 0.112, 0.7807, 0.7802], ["Al", 0.6717, 0.2641, 0.377], ["O", 0.2366, 0.452, 0.2427], ["O", 0.6694, 0.5708, 0.387], ["Mg", 0.0597, 0.399, 0.5479], ["Mg", 0.9321, 0.36, 0.6485], ["Mg", 0.4322, 0.6605, 0.7094], ["Mg", 0.1109, 0.8527, 0.7093], ["O", 0.9598, 0.4186, 0.491], ["O", 0.9071, 0.862, 0.8168], ["N", 0.1863, 0.856, 0.6347], ["O", 0.9968, 0.5494, 0.2608], ["Al", 0.4745, 0.3499, 0.628], ["O", 0.377, 0.8887, 0.3839], ["Mg", 0.8492, 0.5545, 0.3957], ["O", 0.1078, 0.1505, 0.2181], ["Al", 0.8829, 0.4129, 0.3018], ["Al", 0.7793, 0.3575, 0.4955], ["Al", 0.4932, 0.8577, 0.4218], ["Mg", 0.1207, 0.6248, 0.8222], ["Mg", 0.2046, 0.6817, 0.6193], ["Mg", 0.4859, 0.2114, 0.302], ["Al", 0.9835, 0.0177, 0.7732], ["Al", 0.0158, 0.8523, 0.6214], ["O", 0.0264, 0.4347, 0.7957], ["O", 0.9103, 0.7505, 0.5696], ["O", 0.4311, 0.9937, 0.811], ["O", 0.3386, 0.4004, 0.4238], ["O", 0.0042, 0.2252, 0.5805], ["Mg", 0.2499, 0.2388, 0.8342], ["Al", 0.8884, 0.042, 0.6001], ["O", 0.6871, 0.174, 0.7479], ["O", 0.3553, 0.284, 0.2855], ["N", 0.9099, 0.7748, 0.6815], ["Al", 0.3708, 0.9004, 0.3112], ["Mg", 0.6287, 0.2504, 0.6835], ["O", 0.6269, 0.679, 0.717], ["O", 0.9978, 0.9186, 0.4896], ["Al", 0.6138, 0.138, 0.5872], ["Mg", 0.2394, 0.9771, 0.8053], ["N", 0.047, 0.1787, 0.8101], ["Al", 0.9939, 0.8852, 0.422], ["Mg", 0.968, 0.6109, 0.5512], ["O", 0.4934, 0.3781, 0.4941], ["O", 0.543, 0.5863, 0.2955], ["Mg", 0.6758, 0.7974, 0.7889], ["Al", 0.4567, 0.8482, 0.8221], ["Al", 0.7124, 0.0829, 0.3045], ["Mg", 0.1482, 0.6977, 0.3855], ["O", 0.2151, 0.5799, 0.4272], ["Al", 0.8694, 0.8964, 0.3247], ["N", 0.8647, 0.7283, 0.305], ["O", 0.4786, 0.3196, 0.8085], ["Al", 0.3276, 0.3803, 0.4917], ["O", 0.4372, 0.0554, 0.6911], ["O", 0.5511, 0.6052, 0.817], ["Mg", 0.12, 0.1802, 0.3802], ["Mg", 0.8022, 0.1046, 0.7001], ["Mg", 0.1855, 0.0741, 0.2719], ["O", 0.3176, 0.6795, 0.8389], ["O", 0.5456, 0.0534, 0.2911], ["Al", 0.546, 0.7493, 0.3172], ["O", 0.4134, 0.8047, 0.4839], ["Mg", 0.6117, 0.9175, 0.5239], ["O", 0.1782, 0.7528, 0.3136], ["Al", 0.3672, 0.5537, 0.8214], ["O", 0.7677, 0.4859, 0.5304], ["O", 0.7926, 0.9457, 0.5469], ["Al", 0.7802, 0.8294, 0.6905], ["O", 0.2896, 0.3114, 0.6266], ["O", 0.8005, 0.5532, 0.786], ["N", 0.4829, 0.1983, 0.6036], ["O", 0.3093, 0.0254, 0.3101], ["O", 0.4945, 0.2159, 0.3835], ["O", 0.336, 0.63, 0.6466], ["O", 0.4942, 0.8152, 0.7594], ["O", 0.7413, 0.1869, 0.635], ["O", 0.9793, 0.2051, 0.4158], ["Mg", 0.92, 0.2527, 0.8401], ["O", 0.9746, 0.4817, 0.3628], ["N", 0.6863, 0.6897, 0.4894], ["Mg", 0.8446, 0.3878, 0.7631], ["N", 0.165, 0.0498, 0.4149], ["O", 0.7684, 0.3146, 0.8395], ["N", 0.0976, 0.872, 0.2328], ["Al", 0.3624, 0.4429, 0.2877], ["O", 0.0088, 0.2497, 0.6948], ["Mg", 0.5123, 0.9921, 0.7393], ["Al", 0.3701, 0.003, 0.6297], ["Al", 0.6349, 0.5319, 0.5285], ["Al", 0.8415, 0.823, 0.525], ["H", 0.1734, 0.2109, 0.1929], ["H", 0.1778, 0.8799, 0.2109], ["H", 0.0257, 0.8698, 0.2079], ["H", 0.2487, 0.4534, 0.2063], ["H", 0.703, 0.5671, 0.916], ["H", 0.6923, 0.9629, 0.8685], ["H", 0.8249, 0.0959, 0.9259], ["H", 0.2464, 0.0453, 0.8977]]}, "definitions": "The barrier for holes is the channel's valence edge less the insulator's, and that for electrons is the insulator's conduction edge less the channel's. By our own rule, the glass's valence edge passes over one filled level for every 20 anions, which in oxides usually puts it 0.2 to 0.7 eV under the highest, and with nitrogen can put it further. Its conduction edge passes over up to as many empty levels that are spread over fewer than ten atoms.", "run_times": ["r²SCAN and HSE06 on the channel in our DFT code, 2 runs (3 to 12 atoms): 22 to 28 s each on 16 vCPUs (AMD EPYC, Intel Xeon).", "melt, quench and vibrations of the glass with PET-MAD, 6 runs (128 atoms): 2,380 to 2,779 s each on 4 vCPUs (AMD EPYC).", "r²SCAN relaxation of the glass in our DFT code, 6 runs (128 atoms): 133 to 356 s each on 16 vCPUs (AMD EPYC).", "levels of the glass in our DFT code, once with HSE06 and twice with dielectric-dependent PBE0, 6 runs (128 atoms): 205 to 365 s each on 16 vCPUs (AMD EPYC, Intel Xeon).", "melt and quench of the film with PET-MAD, 16 runs (157 atoms): 1,321 to 4,149 s each on 4 vCPUs (AMD EPYC, Intel Xeon).", "relaxation of the sheet on the film with PET-MAD and D3, 16 runs (193 atoms): 454 to 934 s each on 4 vCPUs (AMD EPYC, Intel Xeon).", "r²SCAN+rVV10 relaxation of the stack in our DFT code, 16 runs (193 atoms): 60 to 250 s each on 16 vCPUs (AMD EPYC, Intel Xeon)."]}